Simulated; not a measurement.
{"material": "amorphous Ta₅₉Sc₂₃Ti₁₃La₅ oxide", "family": "amorphous high-κ oxides", "design": {"base": "Ta", "second": "La", "second_percent": 5, "third": "Ti", "third_percent": 13, "fourth": "Sc", "fourth_percent": 23, "nitrogen": 0}, "nominal_atomic_percent": {"La": 1.58, "O": 68.3, "Sc": 7.29, "Ta": 18.7, "Ti": 4.12}, "method": "One cell of this glass, which learned potentials quenched from the melt and DFT then relaxed. One cell's values scatter about the glass's. Springs kept the hot anions from pairing. So fast a quench leaves more disorder than a real glass has, and the composition may really crystallise or unmix. VASP then calculated the cells in r²SCAN+rVV10 at one k-point, without spin. A learned potential proposes how the ions follow a strain or a field, and directions in which it slides are pinned. That can leave one cell's modulus a fifth too high. The moduli are Voigt's averages, an upper bound. Neighbours are counted within 1.32 times the cation's usual distance to its three nearest anions, and their means are over the cations. The mean bond length averages each kind of bond's median. The formation energy is from the elements' crystals and molecules, with no correction. The electrons' responses are plain r²SCAN's. The spectrum is of independent electrons on a finer mesh, with the empty bands raised by HSE06's shift. Tauc's line is fitted where α is 30,000 to 200,000 per cm, and no gap is given where it ends well below the cells' lowest transitions. The index is at 633 nm, from ε∞ in a finite field, with that spectrum's dispersion.", "check_against_measurements": {"summary": "Against measurements on dense films and bulk glasses of oxides and oxynitrides, this method's mean error, and its root-mean-square error in a change, were: density 1% low and 5% (45 cases); Young's modulus 18% low and 21% (29 cases); index 1% high and 3% (34 cases); dielectric constant κ 3% low and 37% (76 cases); Tauc gap 13% low and 23% (31 cases, and 1 with no value). Over amorphous materials of all sorts, they were 1% high and 2% for 50 bond lengths, and 1% high and 13% for 53 coordination numbers. No formation energy or thermal conductivity was compared.", "properties": {"density": {"bar": "met", "least_change_taken_as_resolved": "12%"}, "Young's modulus": {"bar": "missed, with an error in a change of 21% (23% among films), against a bar of 11% and 64% for predicting no change", "least_change_taken_as_resolved": "26%"}, "refractive index": {"bar": "missed, with an error in a change of 4.1% among films, against a bar of 3.5% and 19% for predicting no change", "least_change_taken_as_resolved": "7%"}, "dielectric constant κ": {"bar": "missed, with an error in a change of 37% (45% among films), against a bar of 15% and 90% for predicting no change", "least_change_taken_as_resolved": "57%"}, "Tauc gap": {"bar": "missed, with an error in a change of 23%, against a bar of 9% and 39% for predicting no change", "least_change_taken_as_resolved": "26%"}, "mean bond length": {"bar": "missed, with an error in a change of 2.7% among films, against a bar of 2% and 22% for predicting no change", "least_change_taken_as_resolved": "4%"}, "mean coordination number": {"bar": "missed, with an error in a change of 13% (15% among films), against a bar of 10% and 69% for predicting no change", "least_change_taken_as_resolved": "17%"}}}, "atoms_in_the_cell": {"La": 1, "O": 69, "Sc": 8, "Ta": 19, "Ti": 4}, "density_g_per_cm3": 6.793, "youngs_modulus_gpa": 116.474, "mean_coordination": 6.0, "mean_bond_length_angstrom": 2.042, "formation_energy_ev_per_atom": -3.262, "static_dielectric_constant": 20.728, "refractive_index": 2.153, "tauc_gap_ev": 4.365, "bulk_modulus_gpa": 103.514, "shear_modulus_gpa": 44.372, "electronic_dielectric_constant": 4.45, "hse06_gap_between_levels_at_gamma_ev": 4.394, "failures": [], "structure_from_the_learned_potential": {"cubic_cell_side_angstrom": 10.895, "positions_angstrom": {"La": [[8.745, 0.612, 2.217]], "O": [[2.898, 6.618, 2.611], [4.128, 8.823, 9.258], [1.262, 1.234, 6.074], [3.909, 3.329, 10.001], [9.674, 2.49, 6.975], [8.645, 7.347, 2.666], [0.854, 1.652, 3.621], [8.264, 3.697, 9.367], [1.907, 9.577, 7.604], [3.866, 9.285, 5.681], [2.039, 3.751, 5.801], [0.242, 0.048, 1.092], [10.762, 0.043, 9.049], [1.34, 6.254, 6.594], [3.521, 6.378, 8.157], [2.138, 4.383, 8.436], [0.321, 5.948, 1.855], [6.077, 7.947, 7.139], [7.186, 9.769, 1.948], [3.515, 1.232, 4.998], [10.124, 10.042, 3.429], [10.414, 8.068, 0.537], [8.675, 4.847, 2.212], [1.631, 9.147, 10.489], [1.621, 2.156, 0.721], [5.306, 5.739, 9.943], [1.621, 10.006, 4.889], [6.639, 3.816, 0.687], [7.263, 5.117, 6.942], [2.051, 1.503, 8.221], [5.749, 7.625, 0.694], [2.312, 9.203, 2.269], [9.443, 7.789, 6.519], [5.99, 5.762, 2.79], [7.274, 4.236, 4.546], [7.266, 10.226, 5.768], [9.999, 0.035, 6.423], [5.366, 10.467, 3.672], [3.733, 1.59, 2.222], [10.025, 4.983, 10.69], [9.955, 5.125, 7.682], [8.159, 0.555, 8.138], [4.711, 3.479, 4.223], [4.881, 8.137, 3.471], [0.673, 6.806, 9.178], [3.685, 5.949, 5.018], [7.83, 5.986, 0.297], [3.119, 0.789, 10.321], [6.322, 1.7, 5.127], [8.805, 10.086, 10.726], [4.63, 4.136, 6.876], [6.351, 1.768, 2.254], [5.81, 1.207, 10.124], [9.031, 1.315, 4.512], [2.883, 6.782, 10.674], [0.782, 7.592, 4.299], [2.335, 3.94, 3.138], [4.429, 10.164, 0.823], [1.658, 4.463, 10.714], [9.525, 5.621, 4.742], [8.212, 1.755, 0.087], [4.33, 0.198, 7.731], [4.327, 4.596, 1.318], [7.159, 7.178, 4.967], [7.798, 7.231, 8.822], [9.918, 2.861, 1.467], [6.37, 9.746, 9.643], [0.2, 2.843, 9.12], [7.201, 2.605, 7.029]], "Sc": [[5.808, 8.879, 5.205], [1.672, 7.563, 1.199], [2.46, 0.18, 1.318], [5.069, 2.551, 0.715], [5.881, 7.718, 9.326], [0.808, 3.81, 1.63], [2.727, 8.37, 4.022], [2.321, 8.013, 8.879]], "Ta": [[3.899, 5.143, 3.114], [0.319, 5.036, 9.132], [2.159, 2.578, 9.851], [0.17, 1.373, 7.734], [9.52, 6.544, 1.235], [6.067, 3.563, 5.775], [7.709, 7.005, 7.014], [2.834, 10.686, 6.468], [4.542, 10.646, 9.549], [0.025, 0.18, 4.67], [5.105, 1.382, 3.583], [8.094, 0.913, 6.124], [7.799, 5.866, 3.676], [8.554, 3.711, 0.428], [5.517, 9.077, 1.924], [3.016, 5.195, 6.632], [7.595, 0.347, 9.837], [10.756, 9.861, 10.616], [10.729, 6.761, 5.585]], "Ti": [[2.246, 2.511, 4.517], [3.46, 5.313, 9.824], [6.051, 5.683, 0.766], [8.559, 3.854, 7.682]]}}, "structure_relaxed_by_dft": {"cubic_cell_side_angstrom": 10.855, "positions_angstrom": {"La": [[8.69, 0.586, 2.166]], "O": [[2.867, 6.58, 2.614], [4.007, 8.785, 9.146], [1.22, 1.27, 6.007], [3.927, 3.259, 9.972], [9.67, 2.511, 6.897], [8.649, 7.303, 2.73], [0.787, 1.735, 3.592], [8.36, 3.739, 9.285], [1.824, 9.606, 7.535], [3.808, 9.236, 5.657], [1.896, 3.927, 5.815], [0.266, 0.017, 1.075], [10.713, 0.076, 9.022], [1.525, 6.529, 6.829], [3.704, 6.366, 8.178], [2.18, 4.433, 8.454], [0.36, 5.895, 1.876], [5.976, 7.906, 7.071], [7.072, 9.746, 1.848], [3.437, 1.321, 4.943], [10.066, 9.989, 3.388], [10.394, 8.051, 0.613], [8.67, 4.8, 2.228], [1.626, 9.065, 10.38], [1.613, 2.127, 0.734], [5.379, 5.641, 9.91], [1.616, 10.027, 4.803], [6.65, 3.812, 0.688], [7.244, 5.124, 6.928], [2.054, 1.575, 8.111], [5.657, 7.577, 0.679], [2.321, 9.14, 2.246], [9.428, 7.784, 6.549], [6.002, 5.707, 2.797], [7.292, 4.162, 4.565], [7.23, 10.149, 5.713], [9.96, 0.036, 6.384], [5.267, 10.428, 3.625], [3.785, 1.577, 2.113], [10.031, 4.941, 10.705], [10.077, 5.156, 7.555], [8.113, 0.515, 8.085], [4.757, 3.5, 4.182], [4.846, 8.065, 3.455], [0.63, 6.8, 9.301], [3.714, 5.951, 5.009], [7.857, 5.994, 0.29], [3.003, 0.739, 10.199], [6.221, 1.654, 5.186], [8.767, 9.997, 10.668], [4.592, 4.098, 6.882], [6.388, 1.784, 2.303], [5.753, 1.152, 10.105], [8.965, 1.305, 4.471], [2.934, 6.744, 10.627], [0.777, 7.488, 4.471], [2.357, 3.913, 3.161], [4.341, 10.095, 0.738], [1.679, 4.424, 10.712], [9.502, 5.574, 4.832], [8.152, 1.742, 0.015], [4.302, 0.223, 7.649], [4.301, 4.632, 1.269], [7.123, 7.133, 4.955], [7.683, 7.222, 8.79], [9.872, 2.795, 1.462], [6.281, 9.656, 9.521], [0.213, 2.856, 9.093], [7.229, 2.605, 7.007]], "Sc": [[5.744, 8.827, 5.16], [1.685, 7.509, 1.151], [2.436, 0.159, 1.276], [5.109, 2.537, 0.699], [5.688, 7.612, 9.182], [0.821, 3.749, 1.672], [2.671, 8.313, 4.031], [2.251, 7.914, 8.685]], "Ta": [[3.932, 5.139, 3.098], [0.357, 5.013, 9.161], [2.159, 2.554, 9.815], [0.166, 1.38, 7.697], [9.514, 6.508, 1.28], [6.039, 3.536, 5.781], [7.654, 7.019, 6.979], [2.8, 10.681, 6.411], [4.474, 10.58, 9.471], [10.842, 0.203, 4.617], [5.061, 1.404, 3.56], [8.036, 0.888, 6.094], [7.831, 5.802, 3.721], [8.545, 3.67, 0.407], [5.406, 9.043, 1.899], [3.048, 5.252, 6.645], [7.532, 0.267, 9.78], [10.73, 9.789, 10.556], [10.717, 6.652, 5.786]], "Ti": [[2.114, 2.577, 4.587], [3.528, 5.256, 9.861], [6.093, 5.707, 0.788], [8.593, 3.887, 7.588]]}}, "run_times": ["melt and quench on the learned potential PET-MAD-S 1.6 (with VASP's single points, to correct its pressure), 6 runs (98 to 101 atoms): 7,639 to 9,017 s each on 4 vCPUs (AMD EPYC, Intel Xeon).", "r²SCAN+rVV10 relaxation in VASP, 6 runs (98 to 101 atoms): 334 to 2,872 s each on 16 vCPUs (AMD EPYC, Intel Xeon).", "r²SCAN response to a field in VASP, 4 runs (98 to 101 atoms): 1,508 to 5,208 s each on 16 vCPUs (AMD EPYC, Intel Xeon).", "r²SCAN+rVV10 force constants in VASP, 4 runs (98 to 101 atoms): 597 to 825 s each on 16 vCPUs (AMD EPYC, Intel Xeon).", "r²SCAN+rVV10 elastic constants in VASP, 6 runs (98 to 101 atoms): 1,102 to 2,234 s each on 16 vCPUs (AMD EPYC, Intel Xeon).", "HSE06 levels in VASP, 4 runs (98 to 101 atoms): 223 to 438 s each on 16 vCPUs (AMD EPYC, Intel Xeon).", "r²SCAN optical spectrum in VASP, 4 runs (98 to 101 atoms): 1,031 to 1,161 s each on 16 vCPUs (AMD EPYC).", "r²SCAN response to a field in VASP (again, by damped steps, as the Born charges had missed their sum rule) (101 atoms): 2,046 s on 16 vCPUs (Intel Xeon)."]}